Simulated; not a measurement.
{"formula": "Ca3Mg3In2Ga", "space_group": "P-62m", "property": "Bader charges", "method": {"name": "r²SCAN, with Bader's analysis of the density", "program": "our DFT code", "known_error": "In our tests on over 100 crystals, our DFT code's and VASP's mean charges of an element differed by 0.01 e in the median, and by about 0.3 e at most, in perchlorates, where our DFT code's match a calculation with all the electrons."}, "notes": ["A Bader charge is not an oxidation state: in a salt it's usually smaller, and in an alloy it also counts how the atoms share the space.", "Our own script averages the atoms' charges, and gives any maximum of the density on a bond between two like atoms of a non-metal or metalloid to those atoms.", "Electrons between the atoms, as in an electride, count as an atom's unless the density has a maximum there."], "values": {"mean_charges_e": {"Ca": 1.33, "Mg": 1.22, "In": -2.31, "Ga": -3.0}, "mean_basin_volumes_Å3": {"Ca": 15.9, "Mg": 11.3, "In": 52.0, "Ga": 51.0}}, "structure": {"cell": {"a": 7.953, "c": 4.324}, "sites": [["Ca", "3f", 0.4052, 0, 0], ["Mg", "3g", 0.7637, 0, 0.5], ["In", "2d", "1/3", "2/3", 0.5], ["Ga", "1a", 0, 0, 0]], "relaxed_in": "r²SCAN", "starting_structure": "a calculated one from the Open Quantum Materials Database"}, "ground_state": {"method": "r²SCAN", "program": "our DFT code", "energy_above_hull_meV_per_atom": 0, "magnetic_order": "none"}, "run_times": {"this_property": ["Our DFT code, r²SCAN single point with Bader charges (9 atoms, 588 k-points): 31 s on 4 vCPUs (AMD EPYC)."]}}